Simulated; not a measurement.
{"formula": "CaV2O4", "space_group": "R3m", "property": "magnetic ordering temperature, exchange couplings and magnons", "method": {"name": "r²SCAN+U (U = 1 eV on V) fit to collinear orders' energies, with a classical Monte Carlo", "program": "The DFT code and UppASD 6.0.2", "known_error": "On oxides and fluorides with a U it was mostly too low, and came within a quarter of the measured ordering temperature for 7 of 9 in our first test but only 1 of 11 in a second, where it gave 0.1 to 2 times the measured one, and it was far too high for a ferromagnetic iodide."}, "notes": ["These values belong to the calculated collinear order, which may well not be the real one, and another order would have others.", "The couplings are from the energies of collinear orders, with the relaxed crystal held. 23 runs were made, in cells of up to 28 atoms. The k-meshes have 24 to 64 points. The order's distortion, which is averaged out of the structure, is left out of these runs too. It lowers the calculated order, so the model can understate that order's stability and its ordering temperature.", "The model leaves out anisotropy, which can hold a collinear order against a small gain.", "The Curie–Weiss temperature is much rougher than an ordering temperature, and can have the wrong sign where couplings compete.", "A coupling's neighbours are the number of such pairs that an atom of its first site has, on average.", "With the same couplings, quantum spins S would have mean-field and Curie–Weiss temperatures (S + 1)/S times as large as these classical ones.", "With a U the couplings and magnons may still be too strong. Classical spins order too low, which can hide that in the temperature.", "An element's sites are numbered as they come in the structure.", "The remaining notes are on the crystal's structure and ground state.", "In our tests on oxides, the gap in r²SCAN with a U missed measured ones by 0.5 eV on average, and was about as often too wide as too narrow.", "r²SCAN+U can choose the wrong magnetic order, or give one to a crystal that really has none."], "caution": "Some of these results are doubtful; see the notes after them.", "structure": {"cell": {"a": 6.105, "c": 15.719}, "sites": [["Ca", "3a", 0, 0, 0], ["Ca", "3a", 0, 0, 0.3758], ["V", "3a", 0, 0, 0.6201], ["V", "9b", 0.1695, 0.8305, 0.8327], ["O", "3a", 0, 0, 0.2357], ["O", "3a", 0, 0, 0.7458], ["O", "9b", 0.1481, 0.8519, 0.1016], ["O", "9b", 0.1701, 0.8299, 0.5715]], "relaxed_in": "r²SCAN+U (U = 1 eV on V)", "starting_structure": "a calculated one from the Materials Project"}, "values": {"neel_temperature_K": null, "mean_field_temperature_K": null, "curie_weiss_temperature_K": -77, "model_keeps_the_order": false, "magnon_bandwidth_meV": null, "mean_spins_with_what_they_induce_μB": {"V1": 2.0, "V2": 2.0}, "chief_couplings": [{"pair": "V2–V2", "distance_Å": 3.0, "neighbours": 2, "spins": "parallel", "J_meV": 3.7}, {"pair": "V2–V2", "distance_Å": 3.1, "neighbours": 2, "spins": "67% opposed", "J_meV": -28.5}, {"pair": "V2–V2", "distance_Å": 6.1, "neighbours": 4, "spins": "67% opposed", "J_meV": 0.13}, {"pair": "V1–V2", "distance_Å": 3.59, "neighbours": 6, "spins": "33% opposed", "J_meV": 5.3}, {"pair": "V1–V2", "distance_Å": 3.79, "neighbours": 3, "spins": "33% opposed", "J_meV": 0.9}, {"pair": "V1–V2", "distance_Å": 5.59, "neighbours": 3, "spins": "33% opposed", "J_meV": 0.46}, {"pair": "V1–V2", "distance_Å": 5.65, "neighbours": 3, "spins": "opposed", "J_meV": -0.31}, {"pair": "V1–V1", "distance_Å": 6.1, "neighbours": 6, "spins": "67% opposed", "J_meV": -0.23}]}, "measured": ["Measured on CaV2O4 (Pnma): Curie-Weiss temperature -418 K (from the magnetic susceptibility, on a single crystal)."], "ground_state": {"method": "r²SCAN+U", "program": "dft", "energy_above_hull_meV_per_atom": 136, "magnetic_order": "antiferromagnetic"}, "notes_on_the_results": {"notes": ["They are fitted to E = −Σ J e·e over pairs of unit vectors, so a positive J favours parallel spins. There are 16 couplings, out to 7.0 Å, which take in those of longer bonds. Of the couplings, 8 are too small to tell from none, and taken as none. The fit misses the energies by 0.13 meV per spin, where those energies span 40 meV per spin.", "All of one atom's couplings add up to: V1 +13.3, V2 +30.4 meV. In such a sum each counts as positive where it favours this order. In the model, parallel spins lie 23 meV per spin above this order, with the structure held.", "Cooled in UppASD, the model ends in a spiral or canted state, 3.8 meV per spin below this order. That gain is 22.4% of the cooled state's energy. In that state the V2–V2 pairs at 3.10 Å that are parallel in this order have a mean cosine of −0.50, and the V2–V2 pairs at 3.10 Å that are opposed in this order have a mean cosine of −0.50.", "In a classical Monte Carlo (UppASD) the cooled state orders at 20 K, against 142 K in mean field. Since that state isn't the collinear order that was calculated, neither of its temperatures is given as a value. In one direction its order has next to no stiffness, since its layers or chains are hardly coupled or since couplings cancel, and a lone layer or chain of such spins never quite orders. So the Monte Carlo's figure is only an estimate: the temperature at which the order spreads across the finite sample that was simulated, or across one of its layers. Whether and where the real crystal orders would depend on its anisotropy and on quantum fluctuations, which are left out.", "The remaining notes are on the crystal's structure and ground state.", "The crystal lies 136 meV per atom above another structure of this formula, one from the Materials Project in space group P2_1/c.", "In its magnetic order, a distortion strains the crystal by up to 0.5% and shifts atoms by up to 0.03 Å, which is averaged out in the structure that is given."]}, "run_times": {"this_property": ["r²SCAN+U single point, 11 runs (spin-polarised): from 48 s to 1.8 min (both of those: 28 atoms, 24 k-points) on 4 vCPUs (Intel Xeon), summing to 13 min.", "r²SCAN+U single point, 12 runs (28 atoms, spin-polarised): from 14 s to 52 s (both of those: 30 k-points) on 16 vCPUs, summing to 5.9 min.", "UppASD, classical Heisenberg Monte Carlo temperature scan with the model's ground state (8 spins and 60 couplings per cell, supercells of some thousands of spins): 52 s on 16 vCPUs (Intel Xeon).", "Together these used 2.7 vCPU-hours."]}}